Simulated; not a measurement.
{"formula": "Ba2InBi2", "space_group": "P4/mbm", "property": "relaxed structure and formation energy", "method": {"name": "r²SCAN+rVV10", "program": "dft"}, "notes": ["A learned potential took the relaxation's first steps, and DFT finished it. No distortion of lower symmetry was looked for, except any that an order of spins or orbitals brings, so the crystal may be unstable against one.", "The values with spin–orbit coupling rest on a further run, with no atom moved. All the others leave it out.", "The hull is built from a list of measured and predicted phases of these elements, in the same method. Most of those were relaxed by a learned potential and then loosely by DFT, which in a few left the potential's cell as it was.", "Without spin–orbit coupling, which lowers free atoms of Tl, Pb, Bi and Po, the cohesive energy is too high.", "The states at the Fermi level are averaged over about 0.1 eV.", "The formation energy is relative to bcc Ba, fcc In and rhombohedral Bi."], "structure": {"cell": {"a": 8.699, "c": 5.052}, "sites": [["Ba", "4g", 0.1769, 0.6769, 0], ["In", "2b", 0, 0, 0.5], ["Bi", "4h", 0.3766, 0.8766, 0.5]], "relaxed_in": "r²SCAN+rVV10", "before_relaxation": {"source": "a calculated one from the Alexandria database", "space_group": "P4/mbm", "cell": {"a": 8.805, "c": 5.121}, "sites": [["Ba", "4g", 0.1769, 0.6769, 0], ["In", "2b", 0, 0, 0.5], ["Bi", "4h", 0.3762, 0.8762, 0.5]]}}, "values": {"formation_energy_eV_per_atom": -0.847, "energy_above_hull_meV_per_atom": 95, "cohesive_energy_eV_per_atom": 3.29, "band_gap_eV": 0.0, "states_at_fermi_level_per_eV_per_atom": 0.41, "unenhanced_sommerfeld_coefficient_mJ_per_K2_per_mol_of_atoms": 0.96, "density_g_per_cm3": 7.01, "volume_Å3_per_atom": 38.23, "magnetic_order": "none", "formation_energy_with_spin_orbit_eV_per_atom": -0.849, "band_gap_with_spin_orbit_eV": 0.0, "states_at_fermi_level_with_spin_orbit_per_eV_per_atom": 0.33, "dimensions_of_bonding": 3, "is_polar": false, "nearest_neighbours_Å": {"Bi–Bi": 3.04, "In–Bi": 3.45, "Ba–Bi": 3.52}, "neighbours": {"Ba": "6 Bi (2 at 3.52 and 4 at 3.66 Å) and 4 In at 4.08 Å", "In": "4 Bi at 3.45 Å and 8 Ba at 4.08 Å", "Bi": "1 Bi at 3.04 Å, 2 In at 3.45 Å and 6 Ba (2 at 3.52 and 4 at 3.66 Å)"}, "lowest_mixture_of_other_formulas": [{"formula": "Ba3InBi3", "space_group": "Pnma", "share_of_atoms": 0.7, "formation_energy_eV_per_atom": -0.997, "structure_is_by_analogy": true}, {"formula": "Ba5In2Bi6", "space_group": "Pbam", "share_of_atoms": 0.217, "formation_energy_eV_per_atom": -0.927, "structure_is_by_analogy": true}, {"formula": "BaIn4", "space_group": "I4/mmm", "share_of_atoms": 0.083, "formation_energy_eV_per_atom": -0.516, "structure_is_from": "the Materials Project"}], "energy_above_that_mixture_meV_per_atom": 95}, "notes_on_the_results": {"notes": ["Another structure of this formula, one from Alexandria in space group Cmc2_1, lies 25 meV per atom below the crystal. That structure has a formation energy of −0.872 eV per atom and 41.7 Å³ per atom, and is listed with 10 atoms in its primitive cell. On its own mesh of k-points, that structure's gap is zero in r²SCAN+rVV10.", "No lower state came from starting with parallel or opposed spins."], "on_the_method": {"known_error": "On compounds with a large volume per atom in our tests, it missed measured formation enthalpies by 0.06 eV per atom and volumes by 1.7% on average. Its competing phases and elements may have used any of our builds. Put on one zero, their energies agreed within 0.13 meV per atom in nine of ten, but about one magnetic run in fifty ended in another state."}}, "run_times": {"relaxation_and_ground_state": ["The learned potential PET-MAD, first guess at the structure, which DFT may not use (10 atoms): 13 s on 4 vCPUs (AMD EPYC).", "r²SCAN+rVV10 single point, 5 runs (10 atoms): from 14 s (80 k-points, light settings) to 25 s (80 k-points, spin-polarised, light settings) on 4 vCPUs (Intel Xeon), summing to 1.8 min.", "r²SCAN+rVV10 single point, 4 runs (spin-polarised, light settings): from 9 s (10 atoms, 80 k-points) to 20 s (20 atoms, 40 k-points) on 16 vCPUs (Intel Xeon), summing to 67 s.", "r²SCAN+rVV10 relaxation, 2 runs (10 atoms): 13 s (90 k-points, 6 steps) and 22 s (250 k-points, 4 steps) on 16 vCPUs (Intel Xeon).", "r²SCAN+rVV10 single point with band energies (10 atoms, 128 k-points, bands at 74 k-points): 16 s on 16 vCPUs (Intel Xeon).", "r²SCAN+rVV10 single point with density of states (10 atoms, 54 k-points, 432-point k-mesh for the density of states): 11 s on 16 vCPUs (Intel Xeon).", "r²SCAN+rVV10+SOC single point with density of states (10 atoms, 54 k-points, 432-point k-mesh for the density of states): 26 s on 16 vCPUs (Intel Xeon).", "Together these used 49 vCPU-minutes."]}}